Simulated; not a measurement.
{"formula": "TlFeBr2F", "space_group": "P4/mmm", "property": "effective masses", "method": {"name": "r²SCAN+U without spin–orbit coupling or phonons, as the bare bands' conductivity masses, averaged over each edge's carriers at 300 K", "program": "The DFT code and BoltzTraP2 26.3.1", "known_error": "We have no test on magnets, whose masses depend strongly on the functional and the U."}, "notes": ["A carrier's mass is the harmonic mean over directions.", "The distance to the next band is the least at one k-point, among the states within 0.1 eV of the edge.", "Spin–orbit coupling on its heavy atoms can change the masses markedly.", "The moments are held in their order, which a real crystal may have lost at 300 K. Another order, even of nearly the same energy, can halve or double a heavy mass.", "These masses can depend strongly on the U, and with the same U two codes differed by a quarter in one of our tests. Real carriers in such a crystal may hop as small polarons, which are left out.", "The remaining notes are on the crystal's structure and ground state.", "In our tests on five chlorides and bromides, the gap in r²SCAN with a U was up to 1.5 eV too narrow. We have tested no fluoride, whose gap may be several eV too narrow.", "With spin–orbit coupling a gap in r²SCAN+U is usually too narrow, so it needn't be nearer the real one than the gap without.", "r²SCAN+U can choose the wrong magnetic order, or give one to a crystal that really has none."], "structure": {"cell": {"a": 5.46, "c": 3.95}, "sites": [["Tl", "1a", 0, 0, 0], ["Fe", "1d", 0.5, 0.5, 0.5], ["Br", "2e", 0, 0.5, 0.5], ["F", "1c", 0.5, 0.5, 0]], "relaxed_in": "r²SCAN+U (U = 2.5 eV on Fe)", "starting_structure": "a calculated one from the Alexandria database"}, "values": {"electron_mass_mₑ": 0.27, "electron_masses_by_direction_mₑ": {"in the ab plane": 0.31, "along c": 0.2}, "electron_density_of_states_mass_mₑ": 0.26, "effective_density_of_conduction_states_at_300_K_per_cm3": 3.4e+18, "distance_to_the_next_conduction_band_of_its_spin_eV": 0.2, "hole_mass_mₑ": 0.52, "hole_masses_by_direction_mₑ": {"in the ab plane": 0.51, "along c": 0.54}, "hole_density_of_states_mass_mₑ": 0.49, "effective_density_of_valence_states_at_300_K_per_cm3": 8.7e+18, "distance_to_the_next_valence_band_of_its_spin_eV": 0.84}, "ground_state": {"method": "r²SCAN+U", "program": "dft", "energy_above_hull_meV_per_atom": 15, "magnetic_order": "antiferromagnetic"}, "notes_on_the_results": {"notes": ["The magnetic cell is twice as large as the crystal's primitive cell. That folds the bands, so the next band can be the same one, brought from another wavevector."]}, "run_times": {"this_property": ["r²SCAN+U single point with band energies, 6 runs (10 atoms, 192 k-points, spin-polarised): from 8 s (bands at 30 k-points) to 24 s (bands at 320 k-points) on 16 vCPUs (Intel Xeon), summing to 1.9 min.", "BoltzTraP2, band interpolation and Boltzmann transport (10 atoms, 6 bands, 191 irreducible k-points): 8 s on 4 vCPUs (AMD EPYC).", "Together these used 30 vCPU-minutes."]}}